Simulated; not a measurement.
{"formula": "BaIrB", "space_group": "P4/nmm", "property": "one free layer's structure and bands, and the energy to peel it off the crystal", "method": {"name": "r²SCAN+rVV10", "program": "dft", "known_error": "Layers with moments or a Hubbard U are all but untested against measurement, and in our tests of r²SCAN+rVV10 on others its exfoliation energies lay within the wide scatter of measurements for three crystals and 35% under the one measurement for a fourth, and of gapless layers only graphene has been compared, whose work function it put 0.3 eV too low."}, "notes": ["The layer's values leave out spin–orbit coupling.", "The free layer keeps the order of spins that it has within the crystal, and no other was tried.", "r²SCAN can give a metal moments that the real one lacks, so the layer's may be false, and so may the bands that it has with them.", "The layer was relaxed with about 14 Å of vacuum between its images, keeping its symmetry, and wasn't tested for distortions or unstable vibrations. Its cell is converged to about 0.3% by its stress, with any steps made between relaxations in fixed cells.", "The space group and the ground state are the bulk crystal's, as are the sizes of the errors in the later notes, though their warnings about the method hold for the layer too."], "caution": "Some of these results are doubtful; see the notes after them.", "values": {"exfoliation_energy_meV_per_Å2": 43.9, "exfoliation_energy_meV_per_atom": 113, "layer_band_gap_eV": 0.0, "layer_states_at_fermi_level_per_eV_per_atom": 0.38, "layer_work_function_eV": 2.75, "layer_magnetic_order": "antiferromagnetic", "layer_thickness_between_outermost_nuclei_Å": 5.4, "layer_strain_when_freed_percent": -0.2, "layer_spacing_in_the_crystal_Å": 9.63, "shortest_contact_between_layers_Å": 4.97}, "structure": {"free_layer": {"layer_group_in_its_standard_setting": "p4/nmm", "cell": {"a": 3.92, "b": 3.92, "gamma": 90.0}, "columns": ["element", "x", "y", "height_Å", "moment_within_its_sphere_μB"], "atoms": [["Ba", 0.5, 0.5, -2.702, -0.1], ["Ba", 0.0, 0.0, 2.702, 0.1], ["Ir", 0.0, 0.5, 0.0, 0.0], ["Ir", 0.5, 0.0, 0.0, 0.0], ["B", 0.0, 0.0, -0.849, 0.02], ["B", 0.5, 0.5, 0.849, -0.02]], "relaxed_in": "r²SCAN+rVV10"}, "bulk_crystal": {"origin_choice": 2, "cell": {"a": 3.929, "c": 9.631}, "sites": [["Ba", "2c", 0.25, 0.25, 0.286], ["Ir", "2a", 0.75, 0.25, 0], ["B", "2c", 0.25, 0.25, 0.9152]], "relaxed_in": "r²SCAN+rVV10", "starting_structure": "a calculated one from the Alexandria database"}}, "ground_state": {"method": "r²SCAN+rVV10", "program": "dft", "energy_above_hull_meV_per_atom": 23, "magnetic_order": "antiferromagnetic"}, "notes_on_the_results": {"notes": ["Those differ slightly, which adds to the error of any difference between the runs, and can by itself fail a check.", "The shortest contact between the crystal's layers is Ba–Ba, which may be partly a chemical bond, unlike those in the van der Waals crystals of our tests.", "The remaining notes are on the crystal's structure and ground state.", "The crystal lies 23 meV per atom above another structure of this formula, one built by analogy with a form of CaIrB, in space group Cmce.", "Only some starts reach its moments, and DFT often gives such a metal moments that the real one lacks, so this one's may not be real.", "Spin–orbit coupling takes the ground state's density of states at the Fermi level from 0.24 to 0.45 per eV per atom."]}, "run_times": {"this_property": ["r²SCAN+rVV10 single point, 2 runs (6 atoms, 1,372 k-points, spin-polarised): 21 to 74 s each on 16 vCPUs (AMD EPYC).", "r²SCAN+rVV10 single point, 3 runs (6 atoms, 196 k-points, spin-polarised, cell with vacuum): 99 s to 2.0 min each on 4 vCPUs (AMD EPYC), summing to 5.5 min.", "r²SCAN+rVV10 relaxation in a fixed cell, 4 runs (6 atoms, 196 k-points, spin-polarised, cell with vacuum): from 75 s (4 steps) to 2.4 min (5 steps) on 16 vCPUs (AMD EPYC), summing to 7.1 min.", "r²SCAN+rVV10 single point with band energies (6 atoms, 196 k-points, bands at 96 k-points, spin-polarised, cell with vacuum): 50 s on 16 vCPUs (AMD EPYC).", "Together these used 2.9 vCPU-hours."]}}